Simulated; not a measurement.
{"material": "amorphous C₆₃B₂₃H₁₄ at 1.916 g/cm³", "family": "covalent amorphous films", "design": {"base": "C", "second": "H", "second_percent": 14, "third": "B", "third_percent": 23, "fourth": null, "fourth_percent": 0, "packing": 66}, "nominal_atomic_percent": {"B": 23.0, "C": 63.0, "H": 14.0}, "method": "One cell of this glass, which learned potentials quenched from the melt and DFT then relaxed. One cell's values scatter about the glass's. Springs hindered gas molecules from forming while it was hot, and where there is Si they also hinder any O from bonding to C or H. The density is an input. So fast a quench leaves far more dangling bonds than a real film has, and the composition may really crystallise or unmix. VASP then calculated the cells in r²SCAN+rVV10 at one k-point, without spin. A cell counts as relaxed if no force is over 0.15 eV/Å. A learned potential proposes how the ions follow a strain or a field, and directions in which it slides are pinned. That can leave one cell's modulus a fifth too high. The moduli are Voigt's averages, an upper bound. Neighbours are counted within 0.4 Å of the sum of their covalent radii but not across four-membered rings, and their means are over the atoms other than hydrogen. The mean bond length averages each kind of bond's median, and leaves out bonds to hydrogen. The formation energy is from the elements' crystals and molecules, whose runs had their own cutoff and k-meshes, with no correction. The electrons' responses are plain r²SCAN's. The spectrum is of independent electrons on a finer mesh, with the empty bands raised by HSE06's shift. The index is at 633 nm, from ε∞ in a finite field, with that spectrum's dispersion. A defect's absorption can pull a cell's index below √ε∞.", "check_against_measurements": {"summary": "Against measurements on deposited films, at their measured densities, this method's mean error, and its root-mean-square error in a change, were: Young's modulus 15% high and 31% (9 cases, and 4 with no value); index 31% high and 76% (10 cases, and 7 with no value); dielectric constant κ 4% low and 23% (13 cases, and 1 with no value). Over amorphous materials of all sorts, they were 1% high and 2% for 50 bond lengths, and 1% high and 13% for 53 coordination numbers. The index did no better than predicting no change. No formation energy or thermal conductivity was compared.", "properties": {"Young's modulus": {"bar": "missed, with an error in a change of 31%, against a bar of 22% and 143% for predicting no change", "least_change_taken_as_resolved": "37%"}, "dielectric constant κ": {"bar": "missed, with an error in a change of 23%, against a bar of 15% and 40% for predicting no change", "least_change_taken_as_resolved": "27%"}, "mean bond length": {"bar": "missed, with an error in a change of 2.7% among films, against a bar of 2% and 22% for predicting no change", "least_change_taken_as_resolved": "4%"}, "mean coordination number": {"bar": "missed, with an error in a change of 13% (15% among films), against a bar of 10% and 69% for predicting no change", "least_change_taken_as_resolved": "17%"}}, "failed": {"refractive index": "an error in a change of 76%, against a bar of 3.5% and 18% for predicting no change"}}, "atoms_in_the_cell": {"B": 26, "C": 71, "H": 16}, "density_g_per_cm3": 1.916, "youngs_modulus_gpa": 176.465, "mean_coordination": 3.464, "mean_bond_length_angstrom": 1.533, "formation_energy_ev_per_atom": 0.39, "pressure_gpa": 0.063, "bulk_modulus_gpa": 115.319, "shear_modulus_gpa": 70.872, "hse06_gap_between_levels_at_gamma_ev": 0.54, "failures": ["It gave no response to a field. Its gap in r²SCAN is under 0.25 eV, which is too narrow for a finite field."], "structure_from_the_learned_potential": {"cubic_cell_side_angstrom": 9.989, "positions_angstrom": {"B": [[1.256, 4.145, 0.165], [0.376, 0.5, 1.086], [1.764, 8.893, 0.03], [3.129, 4.041, 6.604], [6.417, 6.151, 6.275], [2.679, 0.994, 4.101], [2.251, 7.27, 6.43], [4.234, 3.913, 1.783], [0.568, 2.143, 6.44], [2.561, 4.433, 3.804], [5.623, 3.488, 5.796], [7.821, 0.724, 7.418], [8.301, 1.716, 1.711], [4.704, 7.785, 4.98], [6.69, 8.936, 6.118], [9.043, 2.697, 5.644], [4.936, 7.274, 6.669], [8.78, 9.885, 6.013], [3.237, 2.725, 0.18], [0.493, 7.655, 5.728], [2.035, 7.006, 4.657], [0.711, 3.099, 5.001], [8.793, 5.41, 0.711], [3.355, 6.855, 0.685], [0.973, 0.271, 6.3], [6.784, 1.368, 9.308]], "C": [[2.826, 3.902, 2.396], [6.361, 4.611, 0.966], [7.434, 3.077, 7.785], [8.445, 9.157, 1.883], [9.344, 2.899, 3.987], [7.809, 0.268, 1.357], [1.967, 4.152, 8.741], [3.437, 7.962, 8.462], [1.34, 9.326, 1.484], [4.223, 5.302, 5.358], [9.455, 6.538, 6.203], [9.96, 1.837, 1.746], [4.422, 2.882, 4.986], [1.321, 1.721, 3.917], [8.249, 3.6, 3.409], [6.797, 1.348, 6.293], [6.816, 0.128, 0.27], [8.775, 4.137, 6.286], [2.727, 8.667, 7.323], [0.122, 9.188, 5.512], [8.067, 1.93, 8.483], [0.718, 4.714, 5.02], [4.173, 9.158, 4.536], [0.432, 7.042, 2.191], [2.856, 7.916, 9.733], [5.021, 5.009, 1.006], [5.237, 2.624, 1.717], [6.251, 2.607, 6.916], [3.789, 3.064, 7.656], [4.069, 1.588, 4.644], [8.446, 8.078, 7.906], [2.905, 9.368, 3.984], [4.865, 0.391, 4.931], [6.499, 3.39, 1.696], [9.231, 6.811, 1.401], [1.611, 9.644, 7.602], [5.043, 2.489, 7.887], [8.493, 6.777, 7.197], [7.468, 5.786, 7.609], [4.646, 7.266, 8.148], [2.126, 4.886, 7.516], [6.097, 7.571, 5.672], [7.291, 5.312, 0.136], [1.606, 5.511, 4.368], [4.601, 6.093, 0.27], [0.158, 2.084, 3.157], [5.532, 5.019, 5.795], [9.668, 4.129, 0.316], [8.226, 1.333, 5.842], [2.066, 8.225, 3.625], [4.643, 2.256, 0.368], [1.195, 8.208, 2.486], [2.917, 3.118, 8.768], [0.172, 0.683, 9.537], [1.771, 6.197, 7.45], [9.587, 5.184, 5.787], [6.707, 5.913, 8.971], [6.017, 0.282, 5.68], [9.392, 2.634, 0.609], [7.841, 9.186, 7.103], [5.355, 6.438, 9.094], [3.663, 6.692, 5.431], [2.335, 3.539, 1.182], [9.285, 1.786, 9.379], [3.476, 4.032, 5.012], [7.628, 2.93, 2.401], [7.935, 4.367, 7.359], [5.432, 2.081, 9.195], [1.114, 9.774, 8.895], [8.314, 7.857, 1.322], [1.441, 1.502, 5.34]], "H": [[0.179, 9.429, 4.446], [5.18, 1.878, 2.502], [6.966, 9.207, 9.679], [7.41, 7.676, 0.751], [9.1, 9.29, 2.731], [7.882, 7.921, 8.822], [0.804, 6.141, 2.667], [7.816, 4.491, 3.853], [5.82, 0.015, 0.712], [1.204, 6.568, 8.303], [3.434, 9.203, 6.685], [2.218, 9.907, 1.817], [9.459, 8.335, 8.22], [9.395, 4.198, 9.234], [2.896, 6.587, 1.737], [0.791, 2.355, 7.566]]}}, "structure_relaxed_by_dft": {"cubic_cell_side_angstrom": 9.989, "positions_angstrom": {"B": [[1.232, 4.079, 0.189], [0.591, 0.644, 1.076], [1.837, 8.915, 0.005], [3.003, 3.955, 6.602], [6.471, 6.208, 6.171], [2.653, 1.081, 4.166], [2.286, 7.238, 6.421], [4.149, 3.863, 1.71], [0.836, 2.351, 6.333], [2.536, 4.471, 3.86], [5.655, 3.531, 5.795], [7.839, 0.765, 7.399], [8.282, 1.721, 1.672], [4.709, 7.825, 4.95], [6.663, 8.977, 6.103], [9.134, 2.736, 5.653], [4.963, 7.21, 6.661], [8.753, 9.895, 6.009], [3.223, 2.721, 0.194], [0.435, 7.668, 5.718], [2.034, 7.079, 4.644], [0.611, 3.259, 4.742], [8.802, 5.374, 0.748], [3.396, 6.844, 0.692], [1.109, 0.066, 6.223], [6.757, 1.339, 9.298]], "C": [[2.817, 3.893, 2.475], [6.328, 4.554, 1.001], [7.439, 3.079, 7.836], [8.449, 9.131, 1.864], [9.215, 2.886, 4.012], [7.816, 0.244, 1.34], [1.939, 4.151, 8.775], [3.456, 7.877, 8.453], [1.455, 9.39, 1.468], [4.266, 5.364, 5.341], [9.415, 6.566, 6.206], [9.986, 1.836, 1.819], [4.451, 2.929, 5.012], [1.324, 1.855, 4.038], [8.121, 3.558, 3.41], [6.819, 1.412, 6.287], [6.775, 0.126, 0.301], [8.793, 4.156, 6.285], [2.749, 8.578, 7.315], [0.05, 9.166, 5.476], [8.116, 1.928, 8.475], [0.596, 4.835, 4.834], [4.165, 9.222, 4.544], [0.496, 7.077, 2.118], [2.905, 7.896, 9.736], [4.989, 4.956, 1.013], [5.191, 2.516, 1.68], [6.232, 2.653, 6.958], [3.722, 3.013, 7.646], [4.06, 1.65, 4.685], [8.354, 8.085, 7.925], [2.911, 9.438, 3.971], [4.862, 0.454, 4.952], [6.426, 3.306, 1.687], [9.264, 6.799, 1.393], [1.61, 9.531, 7.593], [4.986, 2.468, 7.883], [8.435, 6.784, 7.21], [7.54, 5.739, 7.698], [4.663, 7.169, 8.117], [2.058, 4.849, 7.512], [6.101, 7.613, 5.631], [7.297, 5.259, 0.191], [1.583, 5.609, 4.307], [4.601, 6.055, 0.268], [0.104, 2.059, 3.242], [5.614, 5.064, 5.682], [9.646, 4.07, 0.358], [8.301, 1.381, 5.893], [2.093, 8.273, 3.601], [4.587, 2.133, 0.353], [1.256, 8.266, 2.439], [2.87, 3.118, 8.796], [0.285, 0.747, 9.533], [1.765, 6.17, 7.428], [9.537, 5.244, 5.734], [6.727, 5.845, 9.008], [6.036, 0.339, 5.661], [9.267, 2.587, 0.68], [7.772, 9.202, 7.112], [5.368, 6.36, 9.089], [3.685, 6.733, 5.43], [2.368, 3.558, 1.232], [9.329, 1.763, 9.398], [3.471, 4.084, 5.07], [7.534, 2.85, 2.419], [7.972, 4.372, 7.37], [5.375, 1.985, 9.185], [1.142, 9.733, 8.876], [8.311, 7.831, 1.328], [1.53, 1.326, 5.496]], "H": [[0.139, 9.453, 4.422], [5.116, 1.802, 2.501], [6.758, 9.168, 9.742], [7.386, 7.609, 0.804], [9.199, 9.287, 2.629], [7.747, 7.937, 8.818], [0.952, 6.176, 2.531], [7.685, 4.464, 3.827], [5.799, 0.154, 0.811], [1.245, 6.591, 8.294], [3.465, 9.152, 6.714], [2.388, 9.886, 1.811], [9.364, 8.326, 8.283], [9.347, 4.155, 9.278], [2.936, 6.558, 1.75], [0.739, 2.411, 7.512]]}}, "run_times": ["melt and quenches on learned NEPs in LAMMPS, and an anneal on PET-MAD-S 1.6, 6 runs (109 to 113 atoms): 3,412 to 7,915 s each on 4 vCPUs (AMD EPYC, Intel Xeon).", "r²SCAN+rVV10 relaxation in VASP, 3 runs (109 to 113 atoms): 388 to 802 s each on 16 vCPUs (AMD EPYC, Intel Xeon).", "a step, with no result, 3 runs: 30 to 59 s each on 16 vCPUs (AMD EPYC, Intel Xeon).", "r²SCAN+rVV10 elastic constants in VASP, 3 runs (109 to 113 atoms): 587 to 652 s each on 16 vCPUs (AMD EPYC, Intel Xeon).", "HSE06 levels in VASP, 3 runs (109 to 113 atoms): 72 to 98 s each on 16 vCPUs (AMD EPYC, Intel Xeon).", "r²SCAN optical spectrum in VASP, 3 runs (109 to 113 atoms): 129 to 225 s each on 16 vCPUs (AMD EPYC, Intel Xeon)."]}